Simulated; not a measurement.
{"step": "HCO* → CO* + H*", "face": "hexagonal MoSi₂(10-11)", "about": "Part of a network of reactions for the thermal atomic layer deposition of MoSi2 on itself. The slab was cut from the crystal at rev-vdW-DF2's lattice (a = 4.612, c = 6.600 Å), and is 6.8 Å thick, with its lowest 45% of atoms held and Si outermost. In rev-vdW-DF2 it had the lowest surface energy, by only 0.7%, of 24 endings of 6 low-index faces that aren't polar, each in its smallest cell, at chemical potentials midway between those of the film's equilibria with its two neighbouring solids. In rev-vdW-DF2's tests of this slab with Cl, CO and an adatom, a finer k-mesh than the energies' moved an energy of adsorption by up to 0.02 eV (1.5%), a wider cell (where the site was the same) by 0.02 eV (1.3%), and more held layers by 0.03 eV (2.0%), where the percentages are of those energies' mean size. The solid MoSi2 of a cycle's reactions is the usual form, against which this one's static energy is +0.028 eV an atom in rev-vdW-DF2. The film is taken to be this form of the crystal, though it may grow in another, or be amorphous.", "method": "Plane-wave PAW DFT in our DFT code. rev-vdW-DF2 made the structures and vibrations, from starts that learned potentials proposed, and r²SCAN+rVV10, optB88-vdW and RPBE are single points on those structures. optB88-vdW is close kin to rev-vdW-DF2, so their agreement shows little, and RPBE has no dispersion, so it binds large fragments too weakly. A star marks what is adsorbed. Each fragment is alone in its cell on a clean face, where a film that grows is crowded and rough. Energies are electronic, with no zero-point energy unless they say so. The slab is Mo18Si42, with its lowest 27 atoms held, in a cell of 1.07 nm² by 22.5 Å, with a dipole correction. Its k-mesh is 2×2 shifted for structures and 3×3 for energies, which are extrapolated from a Gaussian smearing of 0.2 eV. Each energy had a search for lower electronic states. rev-vdW-DF2's also tested for a magnet, and the other methods have spin only where it found one. Wavenumbers are with the slab held still, so by the reduced mass the stretch of a bond to one of its atoms is too low, by up to about half where that atom is much the lighter. Reactants and products are each at their lowest found, and apart, from runs that aren't among those timed here. Atoms count as bonded within 1.22 times the sum of their covalent radii plus 0.1 Å, and hollows of different stacking aren't told apart.", "search": "The learned potential PET-MAD began 18 scans and 40 guesses with the bonds half made, and refined the lowest, which it also tried at 24 other places. Another learned potential climbed from 32 copies of the lowest tops. DFT tried 2 of the lowest paths, and a lower one may exist. Moves between sites and conformers are taken to be faster than the step. One calculator jumped between all these structures, which is the likely cause of any warning on its trajectory's energy.", "known_errors": ["Against 15 barriers of small molecules on Ru, Rh, Ir and NiAl, derived from measurements (three are those of functionals that match molecular beams, one of them RPBE), the mean absolute error was 0.41 eV (46% of the mean size) in rev-vdW-DF2, 0.50 (55%) in r²SCAN+rVV10, 0.35 (39%) in optB88-vdW and 0.16 (18%) in RPBE. On average rev-vdW-DF2 put the 7 from the gas 0.56 eV (77%) too low, the 5 splittings on the surface 0.29 eV (31%) too low and the 3 recombinations 0.28 eV (22%) too high. In rev-vdW-DF2, 29 differences between them of over 0.2 eV (0.87 on average) were 58% off, and 86% had the right sign. So rev-vdW-DF2 missed our pass mark (0.2 eV and 25%, with differences under 50% off and 85% right in sign). RPBE met it. Trends between faces are barely tested. No measured case had a halogen, a precursor or a large ligand, or was on Mo or a silicide.", "A random 162 steps were searched again on PET-MAD alone, about three times as hard and from another seed. In rev-vdW-DF2 its top was over 0.1 eV lower (about 14% of a typical barrier) in 24, and that much higher in 11. Only 10 of the lower ones were converged saddles that lead to the products, and those were at most 0.5 eV lower.", "As a test of the program alone, VASP made r²SCAN+rVV10 single points on the same structures for 1099 steps of smaller fragments without spin. Its barriers differed from our DFT code's by a mean 0.004 eV (0.6% of their mean size), and by at most 0.03."], "outcome": "The top is a saddle that was converged on DFT's forces, with a negative curvature along its mode. DFT relaxations from its two sides gave the structures before and after it. Those could stop at 0.05 eV/Å, so either may be a shelf and no true minimum. The saddle's mode hardly changes the reacting C–H distance, so it's mainly another motion, such as a turn, a slide or an approach to the slab.", "top_above_the_reactants_eV": {"rev-vdW-DF2": 1.25, "r²SCAN+rVV10": 1.33, "optB88-vdW": 1.31, "RPBE": 0.93, "range": "0.40 eV, 33% of their mean size (0.08 eV without RPBE)"}, "reaction_energy_eV": {"rev-vdW-DF2": -0.05, "r²SCAN+rVV10": -0.06, "optB88-vdW": -0.01, "RPBE": -0.36, "range": "0.35 eV, 292% of their mean size (0.05 eV without RPBE)", "signs": "too near zero to tell"}, "rates": {"about": "By transition-state theory, at kT/h over the highest in free energy of the top and the two sides, with no tunnelling, diffusion or count of equivalent paths. Where two fragments meet, a constant is per site, and is to be multiplied by both coverages. The adsorbate's atoms vibrate harmonically on a rigid slab, with imaginary modes and those under 50 cm⁻¹ raised to that, which understates the entropy of what is loosely bound.", "°C": [200, 300, 400], "forward": {"rev-vdW-DF2_zero_point_change_to_the_top_eV": -0.09, "rev-vdW-DF2_prefactor_over_the_top_at_300_°C_per_s": "2.8e+13", "log10_rate_constant_per_s": {"rev-vdW-DF2": [1.1, 3.3, 4.9], "r²SCAN+rVV10": [0.2, 2.6, 4.3], "optB88-vdW": [0.4, 2.7, 4.4], "RPBE": [4.4, 6.1, 7.2], "range": [4.2, 3.5, 2.9], "range_without_RPBE": [0.9, 0.7, 0.6]}}, "backward": {"rev-vdW-DF2_zero_point_change_to_the_top_eV": 0.01, "rev-vdW-DF2_prefactor_over_the_top_at_300_°C_per_s": "2.0e+12", "log10_rate_constant_per_s": {"rev-vdW-DF2": [-1.6, 0.8, 2.5], "r²SCAN+rVV10": [-2.6, 0.0, 1.8], "optB88-vdW": [-1.9, 0.6, 2.3], "RPBE": [-1.5, 0.9, 2.6], "range": [1.1, 0.9, 0.8], "range_without_RPBE": [1.0, 0.8, 0.7]}}}, "in_rev-vdW-DF2": {"apart": {"HCO*": "C to 1 Mo and 1 Si; O to 1 Mo and 1 Si", "CO*": "C to 1 Mo", "H*": "H to 1 Mo and 1 Si"}, "along_the_path": {"before": {"eV_against_the_top_on_the_structures_mesh": -0.02, "parting_C1–H2_Å": 1.23, "bonded": "C to 1 Mo and 1 Si; H to 1 Mo"}, "top": {"eV_against_the_top_on_the_structures_mesh": 0.0, "parting_C1–H2_Å": 1.28, "bonded": "C to 1 Mo and 1 Si; H to 1 Mo"}, "after": {"eV_against_the_top_on_the_structures_mesh": -0.77, "parting_C1–H2_Å": 2.42, "bonded": "C to 1 Mo; H to 2 Mo"}}, "at_the_top": {"bonds_to_the_slab_Å": {"C1–Si(s)": [2.0], "C1–Mo(s)": [2.36], "H2–Mo(s)": [1.82]}, "own_bonds_Å": {"C1–H2": 1.28, "C1–O3": 1.21}, "bader_charge_e": -0.76, "bader_charges_e": {"C1": 0.34, "H2": -0.06, "O3": -1.04}, "work_function_eV": {"clean": 5.07, "with_it": 5.27}, "d_band_centre_of_the_bonded_atoms_when_clean_eV": -0.1, "largest_move_of_a_slab_atom_Å": 0.5, "wavenumbers_cm-1": "71 107 268 296 441 664 1271 1611 1695", "structure_Å": "C1 0.00 0.00 0.94; H2 1.16 -0.26 0.46; O3 0.08 0.30 2.11; Mo(s) 0.95 0.57 -1.14; Si(s) -1.60 -0.86 0.09"}}, "doubts": ["Some of these results are doubtful; see the notes after them."], "notes_on_the_results": {"doubts": ["On a rigid slab the saddle has no imaginary mode, so its lowest one is left out of the rates."]}, "run_times": ["a search for a fragment's poses with the learned potential PET-MAD (63 atoms): 254 s on 16 vCPUs (Intel Xeon).", "a search for a step's saddles with the learned potential PET-MAD (63 atoms): 549 s on 16 vCPUs (Intel Xeon).", "rev-vdW-DF2 search for a saddle and its ends in our DFT code, with the learned potential PET-MAD choosing the steps (63 atoms): 292 s on 16 vCPUs (AMD EPYC).", "rev-vdW-DF2 relaxation of a slab in our DFT code (60 atoms): 35 s on 16 vCPUs (Intel Xeon).", "rev-vdW-DF2 single point on a slab in our DFT code, with a search for lower electronic states, 3 runs (60 to 63 atoms): 17 to 218 s each on 16 vCPUs (AMD EPYC, Intel Xeon).", "r²SCAN+rVV10 single point on a slab in our DFT code, with a search for lower electronic states, 2 runs (60 to 63 atoms): 61 to 113 s each on 16 vCPUs (AMD EPYC).", "optB88-vdW single point on a slab in our DFT code, with a search for lower electronic states, 2 runs (60 to 63 atoms): 58 to 101 s each on 16 vCPUs (AMD EPYC, Intel Xeon).", "RPBE single point on a slab in our DFT code, with a search for lower electronic states, 2 runs (60 to 63 atoms): 18 to 34 s each on 16 vCPUs (AMD EPYC, Intel Xeon).", "searches for saddles and their ends with a learned potential, and not DFT (63 atoms): 34 s on one shared H100.", "rev-vdW-DF2 force constants of an adsorbate by finite differences in our DFT code (63 atoms): 350 s on 16 vCPUs (Intel Xeon)."]}